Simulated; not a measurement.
{"material": "amorphous Hf₇₉La₂₁ oxynitride with 7% N", "nominal_atomic_percent": {"Hf": 27.91, "La": 7.42, "N": 4.53, "O": 60.15}, "how_its_cells_were_made": "The learned potential PET-MAD-S 1.6 cooled 6 melts of about 100 atoms (starting temperature 4400 to 4500 K) at 97 to 99 K/ps, with its pressure corrected to DFT's, to 45% of their starting temperature, and then to 300 K in a few ps. VASP, in r²SCAN+rVV10 without spin, then relaxed each glass's atoms and volume at 0 K. Springs kept the hot anions from pairing. So fast a quench leaves more disorder than a real glass has, and the composition may really crystallise or unmix.", "cells": 6, "density": {"method": "The volume that VASP's r²SCAN+rVV10 gave after the learned potential's quench.", "known_error": "It was 4% from the measured density (root mean square) in 45 oxide glasses and dense films.", "g_per_cm3": 8.58}, "thermal_conductivity": {"method": "Calculated by the harmonic theory of Allen and Feldman, in r²SCAN+rVV10 without spin, by our plane-wave PAW DFT code. That relaxed each cell's atoms again at its volume, to 0.003 eV/Å, and found its force constants by perturbation theory, at 500 eV and Γ. They were interpolated to 4×4×4 wavevectors, with the long-ranged forces of the Born charges. A mode's diffusivity sums its couplings to the others by the heat flux, and we gave that sum's delta function a Gaussian's standard deviation of 1 to 1.1 meV, which is four spacings of the lower half of the modes. The modes have Bose–Einstein statistics, and the structure is frozen at every temperature. Anharmonicity, the long free paths of sound waves, any electrons' heat and a film's interfaces are left out.", "known_error": "It usually reads low, and it failed its check on films. For about 55 bulk oxide glasses at room temperature, it gave a median 0.8 of the measured value, and 0.65 to 1.1 for eight in ten. About a quarter of those were measured as diffusivities, which we multiplied by our own heat capacities. For 19 oxide and nitride films the median was 0.8 too, but that range was 0.5 to 1.6, and it predicted the changes between one laboratory's films no better than assuming none. In–Zn and In–Ga–Zn oxides read 0.45 to 0.75, and no oxide of Hf or Zr could be checked. Other temperatures are nearly unchecked, and the cold values can be much lower still, as Si₃N₄'s was at 100 K.", "numerical_tests": "In tests on three to fourteen oxide cells each, other k-points, a higher cutoff or HSE06 moved the value at 300 K by under 2%. Twice the atoms moved Al₂O₃'s by 2%, and SiO₂'s by −1 ± 8%. VASP's force constants, with our own sum, agreed within 3% in two cells.", "at_300_k_w_per_m_k": 0.76, "its_standard_error_over_the_cells": 0.01, "by_cell_at_300_k_w_per_m_k": {"1": 0.794, "2": 0.802, "3": 0.74, "4": 0.734, "5": 0.73, "6": 0.759}, "thermal_diffusivity_at_300_k_mm2_per_s": 0.322, "by_temperature_w_per_m_k": {"100 K": 0.397, "150 K": 0.534, "200 K": 0.636, "250 K": 0.708, "300 K": 0.76, "400 K": 0.823, "500 K": 0.858, "600 K": 0.879}}, "minimum_thermal_conductivity": {"method": "Cahill and Pohl's formula, for comparison, with the speeds of sound from Voigt's averages of VASP's r²SCAN+rVV10 elastic constants. For those a learned potential proposed how the ions follow a strain.", "known_error": "For about 75 oxides and nitrides, the value at 300 K was a median 1.0 times the measured one, and 0.7 to 1.6 for eight in ten. Such cells' Young's moduli average about a fifth under the measured ones, so the speeds are probably a tenth low.", "longitudinal_and_transverse_speeds_km_per_s": [4.66, 2.4], "at_300_k_w_per_m_k": 0.84, "at_high_temperature_w_per_m_k": 0.92}, "thermodynamics": {"method": "Our harmonic sums over the same r²SCAN+rVV10 modes of our DFT code, at constant volume.", "known_error": "They weren't checked against measurements. They leave out anharmonicity, expansion, the glass transition and the configurational entropy.", "heat_capacity_j_per_g_k": {"100 K": 0.124, "150 K": 0.179, "200 K": 0.222, "250 K": 0.253, "300 K": 0.275, "400 K": 0.304, "500 K": 0.32, "600 K": 0.33}, "vibrational_entropy_at_300_k_j_per_k_and_mole_of_atoms": 21.8, "zero_point_energy_mev_per_atom": 63.7}, "vibrations": {"method": "Our sums over the same harmonic r²SCAN+rVV10 modes and Allen–Feldman diffusivities of our DFT code, with the cells pooled. A participation ratio is 1 where all atoms share a mode's energy equally.", "known_error": "They weren't checked against measurements. In four cells of various glasses, VASP's wavenumbers agreed within about 5 cm⁻¹ (root mean square). So small a cell describes the lowest band poorly, and overstates a localised mode's participation ratio.", "columns": ["per cent of the modes", "their mean diffusivity in mm²/s", "per cent of the conductivity at 300 K", "their mean participation ratio at Γ", "per cent of the infrared intensity at Γ, by the Born charges of every cell"], "by_wavenumber_per_cm": {"0 to 50": [2.3, 0.707, 6.6, 0.18, 0.2], "50 to 100": [9.8, 0.444, 17.2, 0.25, 1.0], "100 to 150": [11.3, 0.378, 16.5, 0.27, 1.9], "150 to 200": [9.7, 0.312, 11.4, 0.33, 4.0], "200 to 250": [8.0, 0.229, 6.7, 0.34, 6.3], "250 to 300": [6.7, 0.236, 5.5, 0.31, 12.8], "300 to 350": [6.8, 0.292, 6.5, 0.31, 17.0], "350 to 400": [6.7, 0.319, 6.6, 0.31, 14.5], "400 to 450": [6.6, 0.297, 5.6, 0.3, 10.6], "450 to 500": [6.7, 0.281, 5.0, 0.29, 9.0], "500 to 550": [6.3, 0.277, 4.2, 0.28, 8.3], "550 to 600": [5.4, 0.268, 3.2, 0.26, 6.3], "600 to 650": [3.9, 0.239, 1.9, 0.24, 2.9], "650 to 700": [3.0, 0.255, 1.3, 0.24, 1.8], "700 to 750": [3.1, 0.205, 1.0, 0.21, 1.7], "750 to 800": [2.4, 0.139, 0.5, 0.12, 1.3], "800 to 850": [1.0, 0.061, 0.1, 0.05, 0.5], "850 to 900": [0.1, 0.015, 0.0, 0.03, 0.1]}}, "dielectric_response": {"method": "Perturbation theory in r²SCAN+rVV10 by our DFT code, on a shifted 2×2×2 mesh, with the ions' part from the harmonic modes at Γ. One soft mode can dominate that part in a cell, so these are medians over every cell.", "known_error": "These weren't themselves checked against measurements. In 356 oxide cells both constants were a median 2% above those of a method in VASP, whose static constant erred by about 25% against measured oxides. That one was 1.6 to 1.8 times too high for five of nine films with much La or Zr, and only 0.4 to 0.6 of the four highest measured constants, those of Nb₂O₅, SrTa₂O₆, LaLuO₃ and a bismuth borate.", "electronic_dielectric_constant": 4.46, "static_dielectric_constant": 21.7, "mean_born_charges_e": {"Hf": 4.89, "La": 4.27, "N": -3.1, "O": -2.56}}, "run_times": ["r²SCAN+rVV10 relaxation, perturbation theory with a field and Allen–Feldman sums in our DFT code, 6 runs (99 to 102 atoms): 875 to 1,008 s each on 16 vCPUs (AMD EPYC)."]}